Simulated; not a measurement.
{"material": "amorphous SiO₂/largely crystalline HfO₂ with an oxide layer of 75% Ge and 25% Ti", "family": "dipole layers between amorphous silica and largely crystalline hafnia", "design": {"dopant": "Ge", "codopant": "Ti", "share": 25}, "added_cations_1e14_per_cm2": {"Ge": 5.44, "Ti": 1.81}, "method": "Learned potentials made this structure. NEP89 quenched the two films, and PET-MAD relaxed them, and then, with every mass set to 25 u, melted the middle of the stack at 5000 K, held it at 3200 K for 4.5 ps, cooled it to 1400 K in 9 ps and then to 100 K, and relaxed it. r²SCAN at 500 eV (PAW, Γ point, dipole correction) then relaxed it for up to 12 steps, towards 0.12 eV/Å. Atoms tagged 0 stayed where the potentials put them, and those tagged 2 moved as one body. The undoped stacks' and crystalline oxides' values were calculated beforehand in the DFT code, with the same PAW files. A threshold shift is the vacuum step of a blank, which is the same stack with a layer of HfO₂, less this stack's.", "check_against_measurements": "This method missed its check: for six elements, differences between mean shifts were 0.32 V off, where 0.25 was allowed and predicting no change gives 0.44. That supports a large change's direction, and not its size. The other quantities are unchecked. No measured shift was compared for Ge. Measured with Ti alone, in other stacks: about +0.25 V for 1 nm of its oxide (Maeng et al., Applied Physics Letters 96, 082905, 2010).", "limits": "There is no silicon channel, gate metal or fixed charge, and the layer was put at the interface by hand. The potentials have no explicit long-range electrostatics. PET-MAD's energies favour large dipoles more than r²SCAN's do, so it probably exaggerates differences between layers. The slab's free faces can set its gap. The melt's height is fixed by an assumed volume for each oxide, which the added thickness mostly repeats.", "note": "This is one small glass. Its step scatters from glass to glass by 0.6 to 1.2 V, depending on the layer, so only the mean of many is a prediction. A state's shares are as the DFT code divides it among the atoms, and another division would give other shares.", "zero_of_the_shifts": "The blank only adds HfO₂ to HfO₂, which should shift nothing, yet its vacuum step lies 0.26 ± 0.05 V from that of the stack with no layer, for an unknown cause. So the zero of these shifts is unsure by about that much, and those from the blank were mostly more negative than the measured ones. This layer's mean shift is negative from the blank and positive from the stack with no layer, so the calculation doesn't show which way it moves a threshold.", "threshold_shift_of_all_cells_V": {"mean": -0.03, "standard_error": 0.064, "cells": 124, "mean_from_the_stack_with_no_layer": 0.237}, "r2SCAN": {"vacuum_step_hafnia_less_silica_eV": -1.438, "slab_gap_eV": 3.546, "highest_filled_state_shares": {"O": 0.95, "Si": 0.0, "Hf": 0.05, "Ge": 0.0, "Ti": 0.0}, "lowest_empty_state_shares": {"O": 0.22, "Si": 0.0, "Hf": 0.02, "Ge": 0.03, "Ti": 0.72}, "threshold_shift_V": -0.237, "largest_force_left_eV_per_angstrom": 0.483, "dopants": {"Ge": {"effective_coordination_number": 4.21, "oxygen_bond_angstrom": 1.776, "share_of_its_oxygens_on_Si": 0.32, "share_of_its_oxygens_on_Hf": 0.45}, "Ti": {"effective_coordination_number": 3.94, "oxygen_bond_angstrom": 1.848, "share_of_its_oxygens_on_Si": 0.22, "share_of_its_oxygens_on_Hf": 0.56}}, "Si_O_Si_bridges": 42, "oxygens_on_one_Si": 12, "O_O_bonds": 0}, "structure_from_the_learned_potentials": {"cell_angstrom": [10.5, 10.5, 29.0], "elements": "O O O Si O O O Si Si Si O O O O Si O O O O O O O O O O Si Si O O O Si Si O Si O O Si O O O Si Si Si O Si O O Si O O O O O O O O Si O Si O O Si Si O Si O Si Si O Si O O O Hf O O Hf O O Hf O O O Hf O O Hf Hf Hf O O Hf Hf O O O Hf Hf O O O O O O O Hf O Hf Hf Hf O O O O O O O Hf O O Hf O O Hf O Hf O O O Hf Hf O Hf O O O O O O O O Hf Hf O O O Ge Ge O O O Ge Ge Ge O O Ge O O Ti O O Ti O O O O O", "tags": "100111011010110110000010100110101110001000001010011100100010110000110111221221111112122221112211212222122111121212221111221121111111212112222121111111111111111111111111", "positions_angstrom": [[8.721, 7.93, 13.326], [8.244, 7.063, 5.082], [1.873, 1.411, 6.901], [3.097, 4.112, 11.917], [9.334, 6.171, 15.738], [2.444, 6.362, 10.051], [1.326, 9.439, 7.17], [6.989, 6.5, 10.558], [9.689, 2.519, 9.58], [7.905, 9.722, 8.377], [6.984, 2.867, 12.586], [9.821, 8.393, 6.36], [8.496, 7.024, 10.8], [2.151, 2.953, 12.47], [4.308, 3.884, 6.29], [1.962, 0.404, 11.826], [5.669, 3.256, 10.178], [9.495, 9.501, 8.707], [7.973, 9.884, 5.167], [5.726, 4.216, 5.567], [7.394, 2.097, 5.434], [3.8, 10.243, 7.395], [9.377, 10.28, 12.022], [7.485, 3.846, 7.484], [7.173, 5.87, 9.065], [7.238, 3.66, 5.871], [0.405, 1.994, 6.65], [0.323, 2.253, 10.727], [6.651, 5.282, 11.577], [1.698, 5.361, 7.637], [4.465, 8.54, 14.743], [2.68, 9.256, 8.018], [3.195, 3.932, 10.299], [2.851, 9.76, 11.101], [8.381, 1.678, 10.134], [7.784, 0.582, 7.496], [1.443, 4.853, 6.106], [3.001, 4.612, 5.596], [4.598, 3.918, 12.508], [8.394, 4.509, 5.092], [8.338, 4.94, 8.341], [3.43, 1.327, 7.291], [1.965, 6.646, 8.576], [0.536, 7.417, 8.633], [5.597, 9.057, 11.824], [4.382, 4.26, 7.894], [9.234, 4.104, 9.439], [0.031, 8.687, 7.763], [7.431, 8.528, 7.339], [2.367, 9.668, 9.561], [4.464, 10.006, 11.137], [5.078, 8.555, 13.256], [0.649, 3.451, 6.014], [0.347, 5.81, 5.303], [7.162, 9.817, 9.775], [4.195, 2.248, 6.203], [9.213, 5.822, 5.618], [9.158, 5.789, 7.245], [5.984, 3.818, 11.685], [9.852, 1.128, 5.77], [2.544, 5.575, 12.383], [1.104, 1.776, 12.103], [8.248, 0.815, 5.943], [3.086, 7.684, 7.958], [8.273, 8.459, 5.923], [10.147, 2.132, 8.046], [2.058, 6.871, 11.53], [4.295, 3.358, 9.264], [3.798, 1.894, 8.763], [7.36, 2.52, 14.117], [2.746, 8.301, 11.831], [5.965, 7.727, 10.914], [9.186, 1.043, 21.642], [5.262, 9.88, 22.343], [7.924, 5.368, 18.473], [3.989, 2.737, 23.541], [5.462, 6.2, 22.03], [7.296, 9.217, 20.239], [9.548, 7.956, 21.232], [3.776, 4.611, 19.529], [2.361, 6.025, 19.756], [10.246, 5.775, 19.836], [1.328, 2.301, 16.536], [2.882, 7.762, 23.287], [9.931, 0.011, 19.464], [1.094, 4.413, 21.848], [5.356, 2.667, 22.0], [7.816, 1.0, 23.178], [0.424, 6.409, 21.83], [0.727, 4.066, 14.995], [6.471, 7.434, 17.648], [4.126, 1.11, 19.027], [2.642, 4.416, 23.15], [3.443, 9.717, 23.736], [9.007, 3.884, 21.43], [7.334, 6.663, 21.086], [0.024, 2.611, 22.107], [0.688, 1.522, 18.385], [6.061, 8.148, 22.832], [6.91, 5.988, 23.528], [3.848, 4.32, 21.505], [6.376, 4.386, 21.623], [9.676, 5.332, 13.032], [8.776, 9.521, 23.141], [1.188, 8.358, 22.378], [7.643, 7.438, 19.288], [4.833, 2.697, 19.932], [9.408, 9.355, 16.882], [9.083, 3.965, 19.426], [8.037, 7.622, 22.702], [6.301, 4.664, 15.961], [9.185, 2.67, 23.66], [4.748, 4.684, 17.74], [1.511, 2.746, 23.712], [1.612, 6.171, 23.591], [1.166, 0.754, 22.172], [4.613, 9.778, 19.625], [3.575, 7.977, 19.58], [0.171, 2.673, 19.907], [1.477, 5.444, 17.136], [10.273, 9.85, 21.579], [3.916, 7.79, 21.629], [2.275, 0.563, 18.797], [8.196, 4.817, 16.577], [6.2, 0.057, 23.918], [7.969, 0.535, 19.684], [4.769, 7.064, 15.307], [6.06, 2.258, 15.087], [3.669, 7.38, 17.68], [0.851, 6.839, 18.511], [10.214, 2.291, 15.278], [3.537, 3.654, 15.661], [7.948, 4.314, 23.026], [9.328, 7.907, 18.295], [6.479, 0.939, 21.614], [1.621, 8.371, 19.542], [5.183, 1.723, 17.295], [6.71, 2.752, 23.508], [9.34, 6.046, 23.038], [3.866, 0.941, 21.664], [4.067, 6.028, 23.549], [6.61, 0.384, 16.052], [2.741, 1.136, 23.311], [4.977, 6.33, 19.9], [6.838, 10.098, 12.256], [9.458, 3.455, 17.344], [9.481, 6.839, 12.183], [2.149, 3.878, 16.753], [10.477, 9.485, 14.716], [0.8, 8.335, 16.818], [7.973, 9.358, 15.475], [1.328, 8.372, 15.157], [0.011, 5.58, 14.578], [8.019, 0.215, 11.035], [5.17, 9.721, 15.614], [2.884, 8.978, 14.762], [5.104, 3.384, 16.423], [8.483, 3.47, 14.83], [10.02, 0.755, 16.775], [8.903, 9.644, 13.733], [2.601, 3.258, 18.425], [0.22, 1.663, 13.474], [5.087, 6.503, 17.019], [0.511, 7.275, 11.566], [7.776, 2.451, 19.369], [7.622, 10.466, 17.748], [8.081, 1.057, 14.414], [1.162, 6.872, 14.304]]}, "structure_after_r2SCAN": {"cell_angstrom": [10.5, 10.5, 29.0], "elements": "O O O Si O O O Si Si Si O O O O Si O O O O O O O O O O Si Si O O O Si Si O Si O O Si O O O Si Si Si O Si O O Si O O O O O O O O Si O Si O O Si Si O Si O Si Si O Si O O O Hf O O Hf O O Hf O O O Hf O O Hf Hf Hf O O Hf Hf O O O Hf Hf O O O O O O O Hf O Hf Hf Hf O O O O O O O Hf O O Hf O O Hf O Hf O O O Hf Hf O Hf O O O O O O O O Hf Hf O O O Ge Ge O O O Ge Ge Ge O O Ge O O Ti O O Ti O O O O O", "tags": "100111011010110110000010100110101110001000001010011100100010110000110111221221111112122221112211212222122111121212221111221121111111212112222121111111111111111111111111", "positions_angstrom": [[8.918, 7.958, 13.438], [8.244, 7.063, 5.082], [1.873, 1.411, 6.901], [3.141, 4.127, 11.912], [9.356, 6.117, 15.779], [2.498, 6.382, 10.038], [1.326, 9.439, 7.17], [6.994, 6.519, 10.563], [9.688, 2.524, 9.57], [7.905, 9.722, 8.377], [7.025, 2.857, 12.535], [9.821, 8.393, 6.36], [8.452, 7.108, 10.899], [2.178, 2.98, 12.451], [4.308, 3.884, 6.29], [1.987, 0.448, 11.778], [5.693, 3.254, 10.146], [9.495, 9.501, 8.707], [7.973, 9.884, 5.167], [5.726, 4.216, 5.567], [7.394, 2.097, 5.434], [3.8, 10.243, 7.395], [9.392, 10.233, 11.957], [7.485, 3.846, 7.484], [7.222, 5.901, 9.074], [7.238, 3.66, 5.871], [0.405, 1.994, 6.65], [0.377, 2.296, 10.657], [6.673, 5.277, 11.557], [1.698, 5.361, 7.637], [4.61, 8.401, 14.732], [2.68, 9.256, 8.018], [3.228, 3.951, 10.293], [2.833, 9.758, 11.095], [8.406, 1.674, 10.154], [7.784, 0.582, 7.496], [1.443, 4.853, 6.106], [3.001, 4.612, 5.596], [4.641, 3.907, 12.49], [8.394, 4.509, 5.092], [8.338, 4.94, 8.341], [3.43, 1.327, 7.291], [1.965, 6.646, 8.576], [0.536, 7.417, 8.633], [5.594, 9.042, 11.793], [4.382, 4.26, 7.894], [9.23, 4.107, 9.433], [0.031, 8.687, 7.763], [7.431, 8.528, 7.339], [2.354, 9.658, 9.556], [4.442, 9.978, 11.131], [5.113, 8.446, 13.204], [0.649, 3.451, 6.014], [0.347, 5.81, 5.303], [7.152, 9.825, 9.762], [4.195, 2.248, 6.203], [9.213, 5.822, 5.618], [9.158, 5.789, 7.245], [6.016, 3.812, 11.652], [9.852, 1.128, 5.77], [2.608, 5.594, 12.374], [1.14, 1.816, 12.026], [8.248, 0.815, 5.943], [3.086, 7.684, 7.958], [8.273, 8.459, 5.923], [10.147, 2.132, 8.046], [2.076, 6.865, 11.518], [4.309, 3.354, 9.258], [3.798, 1.894, 8.763], [7.406, 2.48, 14.052], [2.676, 8.327, 11.867], [5.93, 7.724, 10.851], [9.056, 0.817, 21.572], [5.133, 9.653, 22.272], [7.905, 5.205, 18.409], [3.859, 2.511, 23.47], [5.332, 5.974, 21.96], [7.33, 9.047, 20.201], [9.431, 7.726, 21.142], [3.615, 4.421, 19.452], [2.249, 5.899, 19.683], [10.181, 5.6, 19.754], [1.476, 2.223, 16.246], [2.752, 7.536, 23.216], [9.802, -0.202, 19.302], [0.964, 4.187, 21.777], [5.226, 2.44, 21.93], [7.686, 0.774, 23.108], [0.294, 6.183, 21.76], [0.76, 4.07, 14.942], [6.466, 7.311, 17.709], [4.182, 0.834, 18.896], [2.512, 4.19, 23.079], [3.313, 9.491, 23.665], [8.9, 3.684, 21.371], [7.202, 6.445, 21.02], [-0.106, 2.385, 22.037], [0.845, 1.701, 18.187], [5.931, 7.922, 22.761], [6.781, 5.761, 23.457], [3.718, 4.094, 21.434], [6.246, 4.159, 21.553], [9.697, 5.338, 13.067], [8.646, 9.295, 23.07], [1.058, 8.131, 22.307], [7.692, 7.243, 19.286], [4.62, 2.462, 19.822], [9.47, 9.423, 17.235], [9.024, 3.798, 19.378], [7.907, 7.395, 22.631], [6.323, 4.564, 16.006], [9.055, 2.444, 23.589], [4.678, 4.485, 17.724], [1.381, 2.52, 23.642], [1.482, 5.945, 23.521], [1.036, 0.528, 22.101], [4.598, 9.54, 19.66], [3.514, 7.762, 19.512], [0.074, 2.449, 19.866], [1.515, 5.528, 16.896], [10.143, 9.624, 21.508], [3.786, 7.564, 21.558], [2.329, 0.535, 18.587], [8.246, 4.709, 16.524], [6.07, -0.169, 23.847], [7.878, 0.423, 19.68], [4.956, 6.932, 15.286], [6.118, 2.185, 15.021], [3.706, 7.219, 17.61], [0.788, 6.715, 18.396], [10.254, 2.216, 15.174], [3.6, 3.666, 15.533], [7.818, 4.087, 22.955], [9.354, 7.71, 18.274], [6.349, 0.712, 21.543], [1.584, 8.26, 19.366], [5.205, 1.593, 17.195], [6.58, 2.526, 23.438], [9.211, 5.82, 22.967], [3.736, 0.714, 21.594], [3.937, 5.802, 23.479], [6.76, 0.312, 15.955], [2.611, 0.91, 23.24], [4.828, 6.065, 19.857], [6.793, 10.115, 12.215], [9.562, 3.367, 17.316], [9.507, 6.849, 12.22], [2.096, 3.924, 16.45], [10.9, 9.66, 14.328], [0.729, 8.38, 16.708], [8.335, 9.442, 15.555], [1.407, 8.42, 15.102], [0.05, 5.627, 14.599], [8.012, 0.199, 11.037], [5.409, 9.564, 15.545], [3.058, 8.857, 14.896], [5.104, 3.269, 16.375], [8.52, 3.424, 14.79], [10.132, 0.77, 16.726], [9.19, 9.69, 13.757], [2.25, 3.343, 18.233], [0.186, 1.708, 13.337], [5.142, 6.335, 17.008], [0.505, 7.158, 11.458], [7.662, 2.333, 19.332], [7.548, 10.417, 17.754], [8.168, 1.034, 14.323], [1.175, 6.916, 14.252]]}, "run_times": ["melt and quench of 2 cells with the learned potential PET-MAD, 64 runs (168 atoms): 2,478 to 6,967 s each on 4 vCPUs (AMD EPYC, Intel Xeon).", "r²SCAN relaxation, 127 runs (168 atoms): 91 to 1,007 s each on 16 vCPUs (AMD EPYC, Intel Xeon).", "HSE06 single point, 4 runs (168 atoms): 656 to 1,028 s each on 16 vCPUs (AMD EPYC, Intel Xeon)."]}